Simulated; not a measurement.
{"formula": "Cs3Au2Br11", "space_group": "P2_1/c", "property": "electric field gradients and quadrupole couplings", "method": {"name": "r²SCAN+rVV10", "program": "dft", "known_error": "These runs use's own PAW data, which differ from the ground state's."}, "notes": ["The gradients are for atoms at rest. Vzz is the tensor's principal value of largest size. A coupling is the size of eQVzz/h, for the isotope's tabulated quadrupole moment Q (Stone, IAEA, INDC(NDS)-0833, 2021). A site's number counts its element's sites in the structure's order.", "Spin–orbit coupling is left out, which can move the gradients at and beside Au. In our tests it moved some heavy elements' by next to nothing, and Bi's in Bi₂Se₃ by over half.", "The remaining notes are on the crystal's structure and ground state.", "In our tests on compounds of Rh, Ir, Pd, Pt or Au with oxygen or a halogen, the gap in r²SCAN+rVV10 was typically 30 to 50% narrower than HSE06's, which may itself be too wide."], "caution": "Some of these results are doubtful; see the notes after them.", "values": {"sites": {"Cs1": {"Vzz_1e21_V_per_m2": -3.1, "asymmetry": 0.4, "isotope": "133Cs", "quadrupole_coupling_size_MHz": 0.257, "highest_NQR_line_MHz": 0.054}, "Cs2": {"Vzz_1e21_V_per_m2": -2.82, "asymmetry": 0.22, "isotope": "133Cs", "quadrupole_coupling_size_MHz": 0.234, "highest_NQR_line_MHz": 0.05}, "Cs3": {"Vzz_1e21_V_per_m2": 2.74, "asymmetry": 0.78, "isotope": "133Cs", "quadrupole_coupling_size_MHz": 0.227, "highest_NQR_line_MHz": 0.045}, "Au1": {"Vzz_1e21_V_per_m2": 2.13, "asymmetry": 0.85, "Vzz_axis": "at 87° to its shortest bond (to Br)", "isotope": "197Au", "quadrupole_coupling_size_MHz": 28.2, "highest_NQR_line_MHz": 15.7}, "Au2": {"Vzz_1e21_V_per_m2": 2.97, "asymmetry": 0.24, "Vzz_axis": "at 86° to its shortest bond (to Br)", "isotope": "197Au", "quadrupole_coupling_size_MHz": 39.3, "highest_NQR_line_MHz": 19.9}, "Br1": {"Vzz_1e21_V_per_m2": 60.2, "asymmetry": 0.1, "isotope": "79Br", "quadrupole_coupling_size_MHz": 449, "highest_NQR_line_MHz": 225}, "Br2": {"Vzz_1e21_V_per_m2": 59.0, "asymmetry": 0.08, "isotope": "79Br", "quadrupole_coupling_size_MHz": 440, "highest_NQR_line_MHz": 220}, "Br3": {"Vzz_1e21_V_per_m2": 59.1, "asymmetry": 0.13, "isotope": "79Br", "quadrupole_coupling_size_MHz": 441, "highest_NQR_line_MHz": 221}, "Br4": {"Vzz_1e21_V_per_m2": 51.1, "asymmetry": 0.08, "isotope": "79Br", "quadrupole_coupling_size_MHz": 381, "highest_NQR_line_MHz": 191}, "Br5": {"Vzz_1e21_V_per_m2": 108, "asymmetry": 0.04, "isotope": "79Br", "quadrupole_coupling_size_MHz": 805, "highest_NQR_line_MHz": 403}, "Br6": {"Vzz_1e21_V_per_m2": 56.8, "asymmetry": 0.1, "isotope": "79Br", "quadrupole_coupling_size_MHz": 424, "highest_NQR_line_MHz": 212}, "Br7": {"Vzz_1e21_V_per_m2": 60.3, "asymmetry": 0.12, "isotope": "79Br", "quadrupole_coupling_size_MHz": 450, "highest_NQR_line_MHz": 226}, "Br8": {"Vzz_1e21_V_per_m2": 54.7, "asymmetry": 0.06, "isotope": "79Br", "quadrupole_coupling_size_MHz": 408, "highest_NQR_line_MHz": 204}, "Br9": {"Vzz_1e21_V_per_m2": 59.4, "asymmetry": 0.09, "isotope": "79Br", "quadrupole_coupling_size_MHz": 443, "highest_NQR_line_MHz": 222}, "Br10": {"Vzz_1e21_V_per_m2": 56.8, "asymmetry": 0.11, "isotope": "79Br", "quadrupole_coupling_size_MHz": 424, "highest_NQR_line_MHz": 212}, "Br11": {"Vzz_1e21_V_per_m2": 56.3, "asymmetry": 0.14, "isotope": "79Br", "quadrupole_coupling_size_MHz": 420, "highest_NQR_line_MHz": 211}}}, "structure": {"cell": {"a": 7.619, "b": 15.899, "c": 18.333, "beta": 93.95}, "sites": [["Cs", "4e", 0.2381, 0.0186, 0.4024], ["Cs", "4e", 0.2557, 0.1335, 0.9257], ["Cs", "4e", 0.2544, 0.7292, 0.3267], ["Au", "4e", 0.2443, 0.5027, 0.6706], ["Au", "4e", 0.2619, 0.688, 0.0682], ["Br", "4e", 0.0131, 0.5637, 0.7405], ["Br", "4e", 0.018, 0.0665, 0.0899], ["Br", "4e", 0.0241, 0.7025, 0.1505], ["Br", "4e", 0.069, 0.1712, 0.5677], ["Br", "4e", 0.2381, 0.2364, 0.6812], ["Br", "4e", 0.2559, 0.6601, 0.5436], ["Br", "4e", 0.262, 0.5365, 0.0926], ["Br", "4e", 0.4016, 0.1941, 0.2924], ["Br", "4e", 0.471, 0.5744, 0.7492], ["Br", "4e", 0.4741, 0.0571, 0.0982], ["Br", "4e", 0.5002, 0.6715, 0.9858]], "relaxed_in": "r²SCAN+rVV10", "starting_structure": "a measured one from the Crystallography Open Database"}, "ground_state": {"method": "r²SCAN+rVV10", "program": "dft", "energy_above_hull_meV_per_atom": 0, "magnetic_order": "none"}, "notes_on_the_results": {"notes": ["By Löwdin's projections in the DFT code, Au1's d orbitals hold 9.36 electrons, and dxy + dx²−y² − (dxz + dyz)/2 − dz² is −0.50, with z along the axis of Vzz; Au2's d orbitals hold 9.36 electrons, and dxy + dx²−y² − (dxz + dyz)/2 − dz² is −0.48, with z along the axis of Vzz. These counts move charge from anions to cations, so they compare only between sites with like neighbours, and to about 0.03 electron. A positive imbalance makes Vzz more positive, but uneven p orbitals, which aren't counted, often outweigh it.", "The gradient at Au1 and Au2 is less sure than the known error says. Those of linear gold(I) were 11 to 38% too small, and those of square-planar gold(III) up to 1.9 mm/s off, most of all where the measured one is near zero.", "Where the asymmetry is near 1, Vzz's sign and axis say little."]}, "run_times": {"this_property": ["r²SCAN+rVV10 single point with electric field gradients (64 atoms, 20 k-points): 72 s on 16 vCPUs (Intel Xeon).", "r²SCAN+rVV10 single point (64 atoms, 20 k-points): 2.6 min on 16 vCPUs (Intel Xeon).", "Together these used 61 vCPU-minutes."]}}